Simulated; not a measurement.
{"formula": "CsKHgS2", "space_group": "Cmme", "property": "Bader charges", "method": {"name": "r²SCAN+rVV10, with Bader's analysis of the density", "program": "our DFT code", "known_error": "In our tests on over 100 crystals, our DFT code's and VASP's mean charges of an element differed by 0.01 e in the median, and by about 0.3 e at most, in perchlorates, where our DFT code's match a calculation with all the electrons."}, "notes": ["A Bader charge is not an oxidation state: in a salt it's usually smaller, and in an alloy it also counts how the atoms share the space.", "Our own script averages the atoms' charges, and gives any maximum of the density on a bond between two like atoms of a non-metal or metalloid to those atoms.", "The values leave out spin–orbit coupling.", "The remaining notes are on the crystal's structure and ground state.", "The gap in r²SCAN+rVV10 is typically 20 to 30% too narrow, by our tests."], "structure": {"cell": {"a": 6.831, "b": 15.022, "c": 6.522}, "sites": [["Cs", "4g", 0, 0.25, 0.2684], ["K", "4a", 0.25, 0, 0], ["Hg", "4d", 0, 0, 0.5], ["S", "8m", 0, 0.1211, 0.7241]], "relaxed_in": "r²SCAN+rVV10", "starting_structure": "a calculated one from the Alexandria database"}, "values": {"mean_charges_e": {"Cs": 0.82, "K": 0.78, "Hg": 0.31, "S": -0.96}, "mean_basin_volumes_Å3": {"Cs": 42.2, "K": 21.2, "Hg": 29.2, "S": 37.3}}, "ground_state": {"method": "r²SCAN+rVV10", "program": "our DFT code", "energy_above_hull_meV_per_atom": 51, "magnetic_order": "none"}, "run_times": {"this_property": ["Our DFT code, r²SCAN+rVV10 single point with Bader charges (10 atoms, 120 k-points): 14 s on 4 vCPUs (AMD EPYC)."]}}